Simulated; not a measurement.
{"formula": "SrCeAg2Br8", "space_group": "P-1", "property": "band gap", "method": {"name": "HSE06, without phonons or spin–orbit coupling, but for the values that name the coupling", "program": "dft", "known_error": "In our three tests on gaps that end in an empty f level, HSE06 without spin–orbit coupling lay 0 to 1.1 eV above the measured optical gap."}, "notes": ["Coordinates of k are in the reciprocal axes of the conventional cell.", "The remaining notes are on the crystal's structure and ground state.", "r²SCAN leaves the 4f electron of trivalent Ce at the Fermi level, which can make an insulator a metal. A partly filled 4f shell has several states in r²SCAN, and a calculation can end in one that is up to 0.1 eV per atom above the lowest."], "caution": "The crystal's structure or ground state is in some doubt; see the notes after the results.", "values": {"band_gap_eV": 1.52, "gap_type": "direct", "valence_top_at": "zone-boundary point k = (0.5, −0.5, 0.5)", "conduction_bottom_at": "zone-boundary point k = (0.5, −0.5, 0.5)", "least_direct_gap_eV": 1.52, "band_gap_with_spin_orbit_eV": 1.45}, "structure": {"cell": {"a": 6.736, "b": 6.874, "c": 8.922, "alpha": 109.04, "beta": 89.92, "gamma": 101.57}, "sites": [["Ag", "2i", 0.5105, 0.7093, 0.192], ["Sr", "1a", 0, 0, 0], ["Ce", "1b", 0, 0, 0.5], ["Br", "2i", 0.0848, 0.7251, 0.201], ["Br", "2i", 0.1272, 0.7671, 0.6705], ["Br", "2i", 0.3848, 0.2418, 0.5167], ["Br", "2i", 0.4227, 0.262, 0.0875]], "relaxed_in": "r²SCAN+rVV10", "starting_structure": "a calculated one from the Alexandria database"}, "ground_state": {"method": "r²SCAN+rVV10", "program": "dft", "energy_above_hull_meV_per_atom": 55, "band_gap_eV": 0.42, "magnetic_order": "none"}, "notes_on_the_results": {"notes": ["The conduction bands are as low at the zone-boundary point k = (0, 0.5, −0.5), to within 0.01 eV.", "The gap with spin–orbit coupling is HSE06's, less the 0.07 eV that the coupling takes from the gap in r²SCAN on this structure.", "The remaining notes are on the crystal's structure and ground state.", "Its Ce comes out tetravalent, with no moment, which is doubtful in a compound without N, O, F or Cl: in our tests Ce was trivalent in all 30 such compounds that had a gap and a measured structure, though most of their formulas ask for that. So the real crystal, if it exists, may have moments on Ce, and then a narrower gap or none, whatever the method's usual error."]}, "run_times": {"this_property": ["HSE06 single point with band energies (12 atoms, 48 k-points, bands at 4 k-points): 4.1 min on 32 vCPUs (Intel Xeon).", "r²SCAN single point (12 atoms, 24 k-points): 23 s on 4 vCPUs (Intel Xeon).", "r²SCAN single point (12 atoms, 120 k-points): 12 s on 16 vCPUs (Intel Xeon).", "r²SCAN single point with band energies, 2 runs (12 atoms, 72 k-points): 19 s (bands at 47 k-points) and 25 s (bands at 196 k-points) on 16 vCPUs (Intel Xeon).", "r²SCAN+SOC single point with band energies (12 atoms, 48 k-points, with a search for the band edges over many further k-points): 31 s on 16 vCPUs (Intel Xeon).", "Together these used 2.6 vCPU-hours.", "Of these, the runs added for a study of the band edges with spin–orbit coupling (methods run: r²SCAN, r²SCAN+SOC) used 25 vCPU-minutes.", "A calculation may also rest on runs that weren't added for it."]}}